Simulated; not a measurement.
{"what": "The passage of one Cr atom through monolayer 1T-ZrS₂ with no defect.", "series": ["Metals through monolayer 1T-ZrS₂ with no defect (the metal changes)", "Cr through openings in monolayer 1T-ZrS₂ (the opening changes)", "Cr through sheets with no defect (the sheet changes)"], "method": "Plane-wave PAW DFT in our DFT code, with a smooth cutoff about 480 eV, Gaussian smearing of 0.01 eV, a dipole correction and a search for lower electronic states at each minimum and top. Structures, and every value that names no other method, are from r²SCAN+rVV10 on Γ alone, at its own lattice constant. The values of HSE06+rVV10, rev-vdW-DF2, RPBE are single points at those structures, and not their own minima or saddles. HSE06's rVV10 has our DFT code's own fitted damping. RPBE has no dispersion. Each value under energies includes the change that r²SCAN+rVV10 gave on a Γ-centred 3×3 k-mesh. The periodic cell is neutral, with one guest, and the sheet free-standing, with no substrate, metal film or field. Energies are static, with no zero-point or thermal terms, and with collinear spin and no spin–orbit coupling.", "search": "The learned potential PET-MAD-S 1.6 proposed the structures: it dropped the atom on up to ten spots of each face (or of one, where they're alike) and put it at 16 random places in the sheet, all within 2.4 Å of the cell's middle, and relaxed 14 ways through, of which 3 had their minima relaxed in DFT. The minima and tops given here were then relaxed in r²SCAN+rVV10, with every atom free and the cell fixed, the tops by a climbing elastic band. The atom was also dropped on any of the usual sites that those lacked in r²SCAN+rVV10 itself. The path is the lowest over all those hops, which may be joined through copies by symmetry. Hops that looked far lower than the highest weren't climbed. No path was tried on which the atom stays behind in place of one of the sheet's, so a lower route may exist.", "lab_check": "The barriers are unchecked, as we found no measured one for a metal's passage through a known opening. Against related measurements, mostly on supported sheets or bulk crystals, r²SCAN+rVV10 missed two of our marks. Taking a top under the free atom's energy plus 0.3 eV as passable, it gave 4 of 5 reported outcomes (3 of them inferred with DFT's help), but not the only one that was blocked, Au at bilayer silica. For K on graphene it gave a binding 46% (0.46 eV) stronger, and a height just over 7% lower, than those on graphite, against marks of 25% and 7%. It met our marks on 6 bond lengths in graphene's holes (1.2% off on average; 4 are EXAFS fits of N-doped carbon powders) and on adatoms' sites and magnetism (5 of 6 right, but not Co's site).", "known_errors": "The search can miss a lower path or minimum. A second one, with other random starts and twice the effort, moved 5 of 58 random cases' barriers by over 0.1 eV: one down by 0.4 eV (53%), and four up by 8 to 14%. Another learned potential led DFT to a barrier over 0.1 eV lower in 2 of 27 (by 4 to 5%), and to such a deeper minimum in 1 of 28 (by 7% of its binding). Cells about twice as large moved 10 barriers by 0.05 eV on average (1.5% of their mean, but 45% of the smallest), and their binding energies by up to 7%, though the cases that depend most on the k-mesh weren't among them. In 4 cases VASP, on the same structures, differed by up to 0.02 eV in the barrier (at most 8%) and up to 0.13 eV in the binding energy (29% of that one).", "definitions": "A minimum counts if the guest has pulled none of the sheet's atoms from its place, or else only where no other was found. A landing is the lowest such one that an atom dropped from that side relaxed into, which can lie within the sheet, or at which the proposed paths stopped at over 1.9 Å from the middle on that side, if the way from there has the same top. A barrier is the path's top over that landing, so it leaves out the energy to get away again afterwards. The binding energy is the free atom's and the empty sheet's, less that of the deepest minimum that counts, which needn't lie on the path. A height is over the sheet's middle plane, as that lies about the atom. The solid metal is antiferromagnetic bcc Cr.", "doubts": ["Some of these results are doubtful; see the notes after them."], "empty_sheet": {"cell": "Zr16S32", "unstrained_lattice_constant_A": 3.678, "faces_are_alike": true, "widest_straight_channel_radius_to_the_nuclei_A": 1.21, "cell_moment_muB": {"r²SCAN+rVV10": 0.0, "HSE06+rVV10": 0.0, "rev-vdW-DF2": 0.0, "RPBE": 0.0}, "highest_filled_and_lowest_empty_level_from_the_upper_vacuum_eV": {"r²SCAN+rVV10": [-6.78, -5.27], "HSE06+rVV10": [-7.12, -5.12]}}, "free_atom_moment_muB": {"r²SCAN+rVV10": 6.0, "HSE06+rVV10": 6.0, "rev-vdW-DF2": 6.0, "RPBE": 6.0}, "outcome": "In r²SCAN+rVV10 the cell's moment is 4 μB at the upper landing and 2 at the top, so the barrier assumes that the spin changes freely on the way.", "energies": {"barrier_from_above_eV": {"r²SCAN+rVV10": 3.16, "HSE06+rVV10": 3.36, "rev-vdW-DF2": 2.63, "RPBE": 2.55}, "binding_energy_eV": {"r²SCAN+rVV10": 2.77, "HSE06+rVV10": 2.5, "rev-vdW-DF2": 3.01, "RPBE": 2.47}, "top_over_the_free_atom_eV": {"r²SCAN+rVV10": 0.39, "HSE06+rVV10": 0.86, "rev-vdW-DF2": -0.38, "RPBE": 0.07}, "deepest_minimum_over_the_solid_metal_eV": {"r²SCAN+rVV10": 0.98}, "top_over_the_solid_metal_eV": {"r²SCAN+rVV10": 4.14}}, "agreement": {"barrier_from_above": "The 4 functionals span 0.81 eV (26% of r²SCAN+rVV10's value), and agree on the sign.", "binding_energy": "The 4 functionals span 0.54 eV (19% of r²SCAN+rVV10's value), and agree on the sign.", "top_over_the_free_atom": "The 4 functionals span 1.24 eV (318% of r²SCAN+rVV10's value), and differ in sign."}, "rates": {"about": "log₁₀ of the passages a second of an atom at the upper landing, by Arrhenius's law with an assumed, and not calculated, attempt frequency of 10¹³ per second. It leaves out getting away on the far side, and the atom's leaving by easier ways.", "at_100_C": {"r²SCAN+rVV10": -29.7, "HSE06+rVV10": -32.4, "rev-vdW-DF2": -22.5, "RPBE": -21.4, "spread_in_decades": 10.9}, "at_400_C": {"r²SCAN+rVV10": -10.7, "HSE06+rVV10": -12.2, "rev-vdW-DF2": -6.7, "RPBE": -6.1, "spread_in_decades": 6.1}}, "landing_from_above": {"height_A": 2.28, "nearest_neighbours_A": {"S": [2.32, 2.32, 2.33], "Zr": [3.14, 3.2, 3.21]}, "guest_hirshfeld_moment_muB": 3.89, "guest_bader_charge_e": 1.0, "largest_move_of_a_sheet_atom_A": 0.08, "cell_moment_muB": {"r²SCAN+rVV10": 4.0, "HSE06+rVV10": 4.0, "rev-vdW-DF2": 4.0, "RPBE": 4.0}, "highest_filled_and_lowest_empty_level_from_the_upper_vacuum_eV": {"r²SCAN+rVV10": [-5.1, -4.98], "HSE06+rVV10": [-5.17, -4.84]}}, "top_of_the_path": {"height_A": -0.0, "nearest_neighbours_A": {"S": [2.35, 2.35, 2.5, 2.5], "Zr": [2.62, 2.62, 3.21, 3.21]}, "guest_hirshfeld_moment_muB": 2.76, "guest_bader_charge_e": 0.9, "sheet_bonds_opened": ["S–Zr from 2.57 to 4.28 Å", "S–Zr from 2.57 to 4.28 Å"], "largest_move_of_a_sheet_atom_A": 1.31, "cell_moment_muB": {"r²SCAN+rVV10": 2.0, "HSE06+rVV10": 2.0, "rev-vdW-DF2": 4.0, "RPBE": 4.0}, "about_the_moments": "On the finer k-mesh r²SCAN+rVV10 gives the cell 2.67 μB, so these moments, and the splitting of any levels, come partly from the coarser one.", "highest_filled_and_lowest_empty_level_from_the_upper_vacuum_eV": {"r²SCAN+rVV10": [-5.24, -5.12], "HSE06+rVV10": [-5.3, -4.97]}, "energy_of_bending_the_sheet_alone_eV": 3.59}, "path": {"about": "From above to below, in r²SCAN+rVV10, without the finer mesh. Energies count from the landing from above, and the images' include the smearing's entropy.", "steps": [{"minimum_eV": 0.0, "height_A": 2.28, "nearest_neighbours_A": {"S": [2.32, 2.32, 2.33], "Zr": [3.14, 3.2, 3.21]}}, {"hop": "climbed", "top_eV": 2.81, "images_height_A": [2.28, 2.06, 1.14, 0.54, -0.0, -0.65, -1.15, -2.07, -2.27], "images_eV": [0.0, 0.41, 1.4, 2.51, 2.81, 2.37, 1.4, 0.42, 0.0], "images_cell_moment_muB": [4.0, 4.0, 4.0, 4.0, 2.0, 4.0, 4.0, 4.0, 4.0]}, {"minimum_eV": 0.0, "height_A": -2.28, "nearest_neighbours_A": {"S": [2.32, 2.32, 2.33], "Zr": [3.14, 3.2, 3.21]}}], "higher_paths_tops_eV": [3.05, 3.36]}, "structures": {"about": "Cartesian positions in Å, from r²SCAN+rVV10, of the guest and of 24 of the sheet's atoms about its way.", "cell": [[14.714, 0.0, 0.0], [-7.357, 12.742, 0.0], [0.0, 0.0, 17.0]], "empty": ["Zr -0.92 1.59 0.00", "S 0.92 0.53 1.44", "S -0.92 -0.53 -1.44", "S -0.92 3.72 1.44", "S -2.76 2.65 -1.44", "Zr 0.92 -1.59 0.00", "S 2.76 -2.65 1.44", "S 0.92 -3.72 -1.44", "Zr 2.76 1.59 0.00", "S 4.60 0.53 1.44", "S 2.76 -0.53 -1.44", "Zr 0.92 4.78 0.00", "S 2.76 3.72 1.44", "S 0.92 2.65 -1.44", "Zr 4.60 -1.59 0.00", "S 4.60 2.65 -1.44", "S -4.60 -2.65 1.44", "Zr -4.60 1.59 0.00", "S -2.76 0.53 1.44", "S -4.60 -0.53 -1.44", "Zr -0.92 -4.78 0.00", "Zr -2.76 -1.59 0.00", "S -0.92 -2.65 1.44", "S -2.76 -3.72 -1.44"], "landing_from_above": ["Cr -0.91 -0.54 2.28", "Zr -0.92 1.64 -0.06", "S 0.96 0.57 1.48", "S -0.91 -0.54 -1.42", "S -0.92 3.70 1.44", "S -2.76 2.66 -1.45", "Zr 0.95 -1.61 -0.02", "S 2.75 -2.65 1.45", "S 0.94 -3.73 -1.47", "Zr 2.77 1.59 -0.03", "S 4.59 0.53 1.45", "S 2.78 -0.54 -1.47", "Zr 0.93 4.78 0.02", "S 2.76 3.71 1.45", "S 0.93 2.66 -1.46", "Zr 4.59 -1.59 -0.01", "S 4.62 2.65 -1.44", "S -4.58 -2.64 1.44", "Zr -4.65 1.62 -0.03", "S -2.79 0.55 1.48", "S -4.60 -0.53 -1.45", "Zr -0.91 -4.79 -0.03", "Zr -2.80 -1.62 -0.07", "S -0.93 -2.71 1.48", "S -2.76 -3.73 -1.46"], "top_of_the_path": ["Cr 0.00 0.00 0.00", "Zr -1.22 1.98 -1.22", "S 1.05 0.41 2.06", "S -1.05 -0.41 -2.06", "S -1.02 3.52 0.89", "S -3.26 3.00 -2.02", "Zr 1.22 -1.97 1.22", "S 3.26 -3.00 2.02", "S 1.02 -3.52 -0.89", "Zr 2.77 1.55 0.51", "S 4.70 0.49 1.71", "S 2.30 -0.66 -0.75", "Zr 0.92 4.77 -0.18", "S 2.59 3.85 1.54", "S 1.20 2.55 -1.49", "Zr 4.65 -1.65 0.23", "S 4.52 2.55 -1.17", "S -4.52 -2.55 1.17", "Zr -4.65 1.65 -0.23", "S -2.30 0.66 0.75", "S -4.70 -0.49 -1.71", "Zr -0.92 -4.77 0.18", "Zr -2.77 -1.55 -0.51", "S -1.20 -2.55 1.49", "S -2.59 -3.85 -1.54"]}, "notes_on_the_results": {"doubts": ["The finer k-mesh moved r²SCAN+rVV10's barrier from 2.81 to 3.16 eV, so it probably depends on the cell's size too. On that mesh the guest leaves a band partly filled, which at this coverage costs an energy that a lone atom wouldn't pay."]}, "run_times": ["relaxation with r²SCAN+rVV10 in our DFT code (3 atoms): 7 s on 8 vCPUs (AMD EPYC).", "starting structures, relaxed by the learned potential PET-MAD-S 1.6 (48 atoms): 31 s on 4 vCPUs (AMD EPYC).", "r²SCAN+rVV10 relaxations in our DFT code, with searches for lower electronic states, 8 runs (48 to 49 atoms): 28 to 398 s each on 16 vCPUs (AMD EPYC, Intel Xeon).", "a search for resting places and paths, by the learned potential PET-MAD-S 1.6 (49 atoms): 358 s on 8 vCPUs (Intel Xeon).", "r²SCAN+rVV10 climbing elastic band in our DFT code, with a search for lower electronic states at its top, 3 runs (49 atoms): 1,240 to 1,435 s each on 16 vCPUs (AMD EPYC).", "single points in our DFT code, with searches for lower electronic states, by r²SCAN+rVV10, rev-vdW-DF2, RPBE, 4 runs (1 to 49 atoms): 35 to 309 s each on 16 vCPUs (AMD EPYC).", "HSE06+rVV10 single point in our DFT code, started from r²SCAN+rVV10's, with searches for lower electronic states, 4 runs (1 to 49 atoms): 17 to 27 s each on one H200.", "single points in our DFT code, with searches for lower electronic states, by r²SCAN+rVV10 (48 atoms): 56 s on 16 vCPUs (AMD EPYC).", "r²SCAN+rVV10 relaxation of the solid metal in our DFT code (2 atoms): 10 s on 8 vCPUs (AMD EPYC)."]}